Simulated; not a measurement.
{"series": "O at the N vacancy of amorphous Si₃N₄ in a stack of Si₃N₄ on the polar faces of Al₀.₂₅Ga₀.₇₅N, by its depth at interface 1, the metal face, (0001), of Al₀.₂₅Ga₀.₇₅N under Si₃N₄", "what_changes": "its depth, and with it the local bonds and strain, which differ from site to site", "about": "These values are gathered from the members' own records, and the series may have further members that aren't given here. A pair of members is compared in the methods that have both. The methods disagree on it if two put it in opposite orders, each by more than any stated margin, and it's otherwise too close to tell if one is within that margin. Signs are counted likewise. A percentage is null where the mean size is within the margin. Agreement between methods doesn't show that they're right.", "quantities": [{"quantity": "the binding energy against the free atoms or radicals, in eV, with the Fermi level at mid-gap in Al₀.₂₅Ga₀.₇₅N", "methods_and_checks": ["Plane-wave PAW DFT, with waves that fade out about a cutoff of 510 eV and end at 561, the one k-point (¼, ¼, ¼) and 0.01 eV of Gaussian smearing. The meta-GGA r²SCAN and the screened hybrid HSE06 each relaxed all the atoms, at a fixed lattice. The learned potential PET-MAD proposed the forms. Each defect is in its lowest held charge, and a group such as OH is whole unless a note says otherwise. A layer's band edges are calculated apart, in the same functional on a k-mesh, and lined up by the potential at its inner atoms. They are the bulk material's, and lack a thin layer's confinement, though a monolayer's are those of the lone sheet. A crystal's have r²SCAN's shift from spin–orbit coupling, which nothing else has, and a glass's lie in the tails of its bands. Against 10 measured activation energies of H₂'s reaction with dangling bonds and of the H's loss, with zero-point terms, HSE06 was 0.35 eV off on average (16% of their size). That missed our marks, but beat predicting no change between like cases. The others' mean misses were: HISS 0.36 eV (17%), r²SCAN 0.39 eV (18%). At the Si and Ge of a channel, its barriers counted from H₂ in the gas were on average 0.33 eV too low (21%), and its energies to free an H atom 0.48 eV too high (18%). Some of the measured barriers count from H₂ dissolved in the oxide, which could move that first error by 0.1 eV (6%) either way. Those are all in Si, SiGe, SiC or SiO₂, and no other material's, passivant's or step's energy was checked. r²SCAN's anharmonic X–H stretches were on average 2.6% from 12 measured ones, some of them on free surfaces. That failed our check, as it did no better between like cases than predicting no change. Against 10 measured levels of dangling bonds at Si and SiC under SiO₂, HSE06 was 0.58 eV off on average (28% of the gap). That failed our check, as it did no better between like cases than predicting no change. On Si its +1/0 levels were on average 0.31 eV too low (28%), and its 0/−1 levels 0.13 eV too high (12%). On SiC those of a C adatom over a second-layer C, which may not be the measured centre, were 2.01 eV too high (62%). On the hollow site, which was tried afterwards, its +1/0 level was 0.43 eV too low (13%), and its 0/−1 level 0.92 eV too high (28%). Against 46 measured levels of main-group defects in bulk crystals, placed in the middle of such stacks' channels, HSE06 gave a value for 43, and was 0.13 eV off on average (7% of the gap). That missed our marks, but beat predicting no change between like cases. Against 24 measured levels of transition metals placed likewise, HSE06 was 0.18 eV off on average (13% of the gap). That passed our check. Against 9 measured levels in insulators, which are less surely assigned, HSE06 gave a value for 7, and was 0.54 eV off on average (8% of the insulator's calculated gap), mostly too low. That missed our marks, but beat predicting no change between like cases. Against 36 measured valence offsets at insulators, HSE06 was 0.73 eV off on average (36% of their size), mostly too low. That missed our marks, but beat predicting no change between like cases. HSE06's isotropic hyperfine couplings were a median of 22% from 9 measured ones. That missed our marks, but beat predicting no change between like cases. For Si₃N₄ on the polar faces of Al₀.₂₅Ga₀.₇₅N, the HSE06 barrier for holes from Al₀.₂₅Ga₀.₇₅N into amorphous Si₃N₄, at its (0001) face, is 0.83 eV (19% of the latter layer's calculated gap) under one laboratory's measurement. For Si₃N₄ on the polar faces of Al₀.₂₅Ga₀.₇₅N, the HSE06 barrier for electrons from Al₀.₂₅Ga₀.₇₅N into amorphous Si₃N₄, at its (0001) face, is 0.70 eV (94%) over one laboratory's measurement. At the nitride's K centre (a dangling bond on Si with three N behind it), HSE06 had the neutral's spin on that Si, as measured, at 6 of 6 sites, and the measured negative U at 2 of 6 sites (with no value at 1). The mean of its two levels was 1.22 eV too low (27% of the gap). This is no independent check. "], "members": [{"member": "at a depth of 1.2 Å (N253, which was bonded to two Si and one Ga)", "note": "At mid-gap HSE06 has the charge +1 when bare, and +1 with the passivant.", "HSE06": 8.7, "HISS": 9.06, "r²SCAN": 8.91}, {"member": "at a depth of 1.5 Å (N240, which was bonded to two Si and one Ga)", "note": "At mid-gap HSE06 has the charge +1 when bare, and +1 with the passivant. Bare: In HSE06's charge +1, 0 and −1 one of the stack's own H atoms has left its bond (N155–H156), which makes another defect. Its energy and levels include that reaction. With the passivant: In HSE06's charge +1 and 0 one of the stack's own H atoms has left its bond (N153–H154), which makes another defect. Its energy and levels include that reaction.", "HSE06": 7.45, "HISS": 7.69, "r²SCAN": 7.7}], "agreement": {"margin": 0.05, "all methods": {"on_each_member's_sign": {"agree": 2, "disagree": 0}, "on_each_pair's_order": {"agree": 1, "disagree": 0}}, "HISS against HSE06": {"on_each_member's_sign": {"agree": 2, "disagree": 0}, "on_each_pair's_order": {"agree": 1, "disagree": 0}, "mean_difference": 0.3, "mean_absolute_difference_as_percent_of_the_mean_size": 3.7, "mean_absolute_difference_in_changes_between_members_as_percent_of_their_mean_size": 9.6}, "r²SCAN against HSE06": {"on_each_member's_sign": {"agree": 2, "disagree": 0}, "on_each_pair's_order": {"agree": 1, "disagree": 0}, "mean_difference": 0.23, "mean_absolute_difference_as_percent_of_the_mean_size": 2.8, "mean_absolute_difference_in_changes_between_members_as_percent_of_their_mean_size": 3.2}}}, {"quantity": "the energy that passivation takes up, in eV, with atoms exchanged with their elements and the Fermi level at mid-gap in Al₀.₂₅Ga₀.₇₅N", "methods_and_checks": ["Plane-wave PAW DFT, with waves that fade out about a cutoff of 510 eV and end at 561, the one k-point (¼, ¼, ¼) and 0.01 eV of Gaussian smearing. The meta-GGA r²SCAN and the screened hybrid HSE06 each relaxed all the atoms, at a fixed lattice. The learned potential PET-MAD proposed the forms. Each defect is in its lowest held charge, and a group such as OH is whole unless a note says otherwise. A layer's band edges are calculated apart, in the same functional on a k-mesh, and lined up by the potential at its inner atoms. They are the bulk material's, and lack a thin layer's confinement, though a monolayer's are those of the lone sheet. A crystal's have r²SCAN's shift from spin–orbit coupling, which nothing else has, and a glass's lie in the tails of its bands. Against 10 measured activation energies of H₂'s reaction with dangling bonds and of the H's loss, with zero-point terms, HSE06 was 0.35 eV off on average (16% of their size). That missed our marks, but beat predicting no change between like cases. The others' mean misses were: HISS 0.36 eV (17%), r²SCAN 0.39 eV (18%). At the Si and Ge of a channel, its barriers counted from H₂ in the gas were on average 0.33 eV too low (21%), and its energies to free an H atom 0.48 eV too high (18%). Some of the measured barriers count from H₂ dissolved in the oxide, which could move that first error by 0.1 eV (6%) either way. Those are all in Si, SiGe, SiC or SiO₂, and no other material's, passivant's or step's energy was checked. r²SCAN's anharmonic X–H stretches were on average 2.6% from 12 measured ones, some of them on free surfaces. That failed our check, as it did no better between like cases than predicting no change. Against 10 measured levels of dangling bonds at Si and SiC under SiO₂, HSE06 was 0.58 eV off on average (28% of the gap). That failed our check, as it did no better between like cases than predicting no change. On Si its +1/0 levels were on average 0.31 eV too low (28%), and its 0/−1 levels 0.13 eV too high (12%). On SiC those of a C adatom over a second-layer C, which may not be the measured centre, were 2.01 eV too high (62%). On the hollow site, which was tried afterwards, its +1/0 level was 0.43 eV too low (13%), and its 0/−1 level 0.92 eV too high (28%). Against 46 measured levels of main-group defects in bulk crystals, placed in the middle of such stacks' channels, HSE06 gave a value for 43, and was 0.13 eV off on average (7% of the gap). That missed our marks, but beat predicting no change between like cases. Against 24 measured levels of transition metals placed likewise, HSE06 was 0.18 eV off on average (13% of the gap). That passed our check. Against 9 measured levels in insulators, which are less surely assigned, HSE06 gave a value for 7, and was 0.54 eV off on average (8% of the insulator's calculated gap), mostly too low. That missed our marks, but beat predicting no change between like cases. Against 36 measured valence offsets at insulators, HSE06 was 0.73 eV off on average (36% of their size), mostly too low. That missed our marks, but beat predicting no change between like cases. HSE06's isotropic hyperfine couplings were a median of 22% from 9 measured ones. That missed our marks, but beat predicting no change between like cases. For Si₃N₄ on the polar faces of Al₀.₂₅Ga₀.₇₅N, the HSE06 barrier for holes from Al₀.₂₅Ga₀.₇₅N into amorphous Si₃N₄, at its (0001) face, is 0.83 eV (19% of the latter layer's calculated gap) under one laboratory's measurement. For Si₃N₄ on the polar faces of Al₀.₂₅Ga₀.₇₅N, the HSE06 barrier for electrons from Al₀.₂₅Ga₀.₇₅N into amorphous Si₃N₄, at its (0001) face, is 0.70 eV (94%) over one laboratory's measurement. At the nitride's K centre (a dangling bond on Si with three N behind it), HSE06 had the neutral's spin on that Si, as measured, at 6 of 6 sites, and the measured negative U at 2 of 6 sites (with no value at 1). The mean of its two levels was 1.22 eV too low (27% of the gap). This is no independent check. "], "members": [{"member": "at a depth of 1.2 Å (N253, which was bonded to two Si and one Ga)", "note": "At mid-gap HSE06 has the charge +1 when bare, and +1 with the passivant.", "HSE06": -5.98, "HISS": -6.53, "r²SCAN": -6.09}, {"member": "at a depth of 1.5 Å (N240, which was bonded to two Si and one Ga)", "note": "At mid-gap HSE06 has the charge +1 when bare, and +1 with the passivant. Bare: In HSE06's charge +1, 0 and −1 one of the stack's own H atoms has left its bond (N155–H156), which makes another defect. Its energy and levels include that reaction. With the passivant: In HSE06's charge +1 and 0 one of the stack's own H atoms has left its bond (N153–H154), which makes another defect. Its energy and levels include that reaction.", "HSE06": -4.74, "HISS": -5.16, "r²SCAN": -4.88}], "agreement": {"margin": 0.05, "all methods": {"on_each_member's_sign": {"agree": 2, "disagree": 0}, "on_each_pair's_order": {"agree": 1, "disagree": 0}}, "HISS against HSE06": {"on_each_member's_sign": {"agree": 2, "disagree": 0}, "on_each_pair's_order": {"agree": 1, "disagree": 0}, "mean_difference": -0.485, "mean_absolute_difference_as_percent_of_the_mean_size": 9.0, "mean_absolute_difference_in_changes_between_members_as_percent_of_their_mean_size": 10.5}, "r²SCAN against HSE06": {"on_each_member's_sign": {"agree": 2, "disagree": 0}, "on_each_pair's_order": {"agree": 1, "disagree": 0}, "mean_difference": -0.125, "mean_absolute_difference_as_percent_of_the_mean_size": 2.3, "mean_absolute_difference_in_changes_between_members_as_percent_of_their_mean_size": 2.4}}}]}